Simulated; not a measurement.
{"formula": "Nb5In", "space_group": "Cmmm", "property": "relaxed structure and formation energy", "method": {"name": "r²SCAN", "program": "dft", "known_error": "On alloys and other crystals with few anions or none in our tests, it missed measured formation enthalpies by 0.05 eV per atom and volumes by 1.5% on average. Its competing phases and elements may have used any of our builds. Put on one zero, their energies agreed within 0.13 meV per atom in nine of ten, but about one magnetic run in fifty ended in another state."}, "notes": ["A learned potential took the relaxation's first steps, and DFT finished it. No distortion of lower symmetry was looked for, except any that an order of spins or orbitals brings, so the crystal may be unstable against one.", "The hull is built from a list of measured and predicted phases of these elements, in the same method. Most of those were relaxed by a learned potential and then loosely by DFT, which in a few left the potential's cell as it was.", "In our tests the cohesive energies of 22 transition metals missed by 0.4 eV per atom on average, and a compound carries its elements' errors in proportion.", "The states at the Fermi level are averaged over about 0.1 eV.", "A label such as Nb1 counts that element's sites, in the structure's order.", "The formation energy is relative to bcc Nb and tetragonal In."], "values": {"formation_energy_eV_per_atom": -0.049, "energy_above_hull_meV_per_atom": 8, "cohesive_energy_eV_per_atom": 5.81, "band_gap_eV": 0.0, "states_at_fermi_level_per_eV_per_atom": 0.78, "unenhanced_sommerfeld_coefficient_mJ_per_K2_per_mol_of_atoms": 1.83, "density_g_per_cm3": 8.67, "volume_Å3_per_atom": 18.48, "magnetic_order": "none", "dimensions_of_bonding": 3, "is_polar": false, "nearest_neighbours_Å": {"Nb–Nb": 2.81, "Nb–In": 2.91}, "neighbours": {"Nb1": "10 Nb (4 at 2.81, 4 at 3.36 and 2 at 3.47 Å) and 4 In at 2.91 Å", "Nb2": "12 Nb at 2.82 to 3.47 Å and 2 In at 2.98 Å", "Nb3": "12 Nb (8 at 2.81 to 2.91 and 4 at 3.37 to 3.47 Å) and 2 In at 3.22 Å", "In": "12 Nb (4 at 2.91, 4 at 2.98 and 4 at 3.22 Å)"}, "shortest_distances_of_other_pairs_Å": {"In–In": 3.47}, "lowest_mixture_of_other_formulas": [{"formula": "Nb3In", "space_group": "P4/mmm", "share_of_atoms": 0.667, "formation_energy_eV_per_atom": -0.085, "structure_is_from": "Alexandria"}, {"formula": "Nb", "share_of_atoms": 0.333}], "energy_above_that_mixture_meV_per_atom": 8}, "structure": {"cell": {"a": 4.664, "b": 13.725, "c": 3.465}, "sites": [["Nb", "2a", 0, 0, 0], ["Nb", "4i", 0, 0.3234, 0], ["Nb", "4j", 0, 0.1615, 0.5], ["In", "2c", 0.5, 0, 0.5]], "relaxed_in": "r²SCAN", "before_relaxation": {"source": "a guess, made by putting other elements into a known structure and scaling its cell", "space_group": "Cmmm", "cell": {"a": 4.618, "b": 14.034, "c": 3.512}, "sites": [["Nb", "2a", 0, 0, 0], ["Nb", "4i", 0, 0.3307, 0], ["Nb", "4j", 0, 0.1604, 0.5], ["In", "2c", 0.5, 0, 0.5]]}}, "notes_on_the_results": {"notes": ["Another structure of this formula, one from Alexandria in space group P4/mmm, lies 7 meV per atom above the crystal.", "No lower state came from starting with parallel or opposed spins."]}, "run_times": {"relaxation_and_ground_state": ["The learned potential PET-MAD, first guess at the structure, which DFT may not use (6 atoms): 11 s on 4 vCPUs (Intel Xeon).", "r²SCAN single point, 18 runs: from 8 s (6 atoms, 270 k-points, light settings) to 34 s (12 atoms, 144 k-points, spin-polarised, light settings) on 4 vCPUs (Intel Xeon), summing to 5.7 min.", "r²SCAN relaxation (6 atoms, 320 k-points, 7 steps): 23 s on 4 vCPUs (Intel Xeon).", "r²SCAN single point with band energies (6 atoms, 384 k-points, bands at 334 k-points): 7 s on 16 vCPUs (Intel Xeon).", "Together these used 27 vCPU-minutes."]}}